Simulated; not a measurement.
{"series": "The residual resistivity of amorphous Ru–Al–C with about 40 at.% C", "what_changes": "the share of Al, in place of Ru", "about": "These values are gathered from the members' own records, and the series may have further members that aren't given here. A pair of members is compared in the methods that have both. The methods disagree on it if two put it in opposite orders, each by more than any stated margin, and it's otherwise too close to tell if one is within that margin. Signs are counted likewise. A percentage is null where the mean size is within the margin. Agreement between methods doesn't show that they're right.", "quantities": [{"quantity": "the residual resistivity, in µΩ·cm", "methods_and_checks": ["The Kubo–Greenwood formula on plane-wave DFT in VASP, with our own extrapolation from an added scattering rate η to none, in three glasses of about 140 atoms that a learned potential quenched, with their atoms at rest after relaxations by a learned potential and then PBEsol. The cells' scatter leaves a value unsure by several per cent or more, in all the methods alike, so close members' order is unsure. We haven't tested the size of the glass's cell, or the speed of its quench. This method missed its lab check on glasses. r²SCAN (or PBEsol, for one with moments) was off by a factor of 1.5 on average, where our limit for passing is 1.35, against the measured resistivities of 14 amorphous alloys of transition metals with Si, Al or N. It was too low for 12 of them, and sevenfold too low for the richest in Si. It also put two of Ti with Si in the wrong order, among three pairs that differ only in composition. All were of two elements, only one had N, and none had Cu, Ru, Rh, Ir, B, C, O or two transition metals."], "members": [{"member": "12.1 at.% Al", "note": "Up to 25 of a cell's light atoms ended within 1.6 Å of another, and so are bonded to each other.", "r²SCAN": 258.0, "PBEsol": 244.0, "LDA": 242.0}, {"member": "24.3 at.% Al", "note": "Above about 300 µΩ·cm, localisation and the functionals' too small gaps matter, so the true value may be far higher. Up to 38 of a cell's light atoms ended within 1.6 Å of another, and so are bonded to each other. A relaxation stopped early, with forces of up to 0.12 eV/Å and pressures of up to 0.1 GPa.", "r²SCAN": 395.0, "PBEsol": 370.0, "LDA": 367.0}], "agreement": {"margin": 10.0, "all methods": {"on_each_member's_sign": {"agree": 2, "disagree": 0}, "on_each_pair's_order": {"agree": 1, "disagree": 0}}, "PBEsol against r²SCAN": {"on_each_member's_sign": {"agree": 2, "disagree": 0}, "on_each_pair's_order": {"agree": 1, "disagree": 0}, "mean_difference": -19.5, "mean_absolute_difference_as_percent_of_the_mean_size": 6.0, "mean_absolute_difference_in_changes_between_members_as_percent_of_their_mean_size": 8.0}, "LDA against r²SCAN": {"on_each_member's_sign": {"agree": 2, "disagree": 0}, "on_each_pair's_order": {"agree": 1, "disagree": 0}, "mean_difference": -22.0, "mean_absolute_difference_as_percent_of_the_mean_size": 6.7, "mean_absolute_difference_in_changes_between_members_as_percent_of_their_mean_size": 8.8}}}]}